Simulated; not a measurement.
{"formula": "Na2MgSiO4", "space_group": "Pc", "property": "Raman spectrum", "method": {"name": "harmonic modes at Γ, from force constants, Born charges and Raman tensors by perturbation theory in r²SCAN, with Placzek's formula for a powder's areas at 532 nm and 300 K, off resonance", "program": "The DFT code, with our own scripts for the modes, their symmetries and their areas", "known_error": "In our tests on 40 insulators, half of 110 measured Raman lines were met within 1.4%, and nine in ten within 7%; the line of largest area was the one that is measured strongest in 8 of 10 crystals (whose spectra we took from memory), and no efficiency was set against a measured one."}, "notes": ["Strongest means of largest area. Widths aren't calculated, and a narrow line may stand taller.", "Only a few kinds of bond are examined in naming a mode's motion, so it may also stretch others.", "The remaining notes are on the crystal's structure and ground state.", "The gap in r²SCAN is typically 20 to 30% too narrow, by our tests."], "structure": {"cell": {"a": 5.246, "b": 5.491, "c": 8.725, "beta": 126.8}, "sites": [["Na", "2a", 0, 0.1702, 0], ["Na", "2a", 0.2516, 0.3161, 0.7553], ["Mg", "2a", 0.735, 0.3147, 0.2494], ["Si", "2a", 0.483, 0.1864, 0.502], ["O", "2a", 0.1458, 0.2122, 0.4729], ["O", "2a", 0.4328, 0.2893, 0.3095], ["O", "2a", 0.5873, 0.1016, 0.0321], ["O", "2a", 0.7544, 0.3436, 0.6928]], "relaxed_in": "r²SCAN", "starting_structure": "a measured one from the Crystallography Open Database"}, "values": {"lines_allowed_by_symmetry": 45, "strongest_line_cm-1": 850, "strongest_line_percent_of_area": 37, "strongest_line_efficiency_1e-9_per_cm_per_sr": 15, "total_efficiency_1e-9_per_cm_per_sr": 41, "lines": [{"frequency_cm-1": 117, "symmetry": "A″", "area_percent_of_strongest": "<1", "kinetic_energy_and_motion": "O 51%, Na 32%"}, {"frequency_cm-1": 127, "symmetry": "A′", "area_percent_of_strongest": 4, "kinetic_energy_and_motion": "Na 55%, O 33%"}, {"frequency_cm-1": 132, "symmetry": "A″", "area_percent_of_strongest": 4, "kinetic_energy_and_motion": "O 46%, Na 40%"}, {"frequency_cm-1": 158, "symmetry": "A″", "area_percent_of_strongest": "<1", "kinetic_energy_and_motion": "Na 94%"}, {"frequency_cm-1": 175, "symmetry": "A′", "area_percent_of_strongest": 9, "kinetic_energy_and_motion": "O 50%, Na 34%"}, {"frequency_cm-1": 186, "symmetry": "A″", "area_percent_of_strongest": 1, "kinetic_energy_and_motion": "O 57%, Na 34%"}, {"frequency_cm-1": 189, "symmetry": "A′", "area_percent_of_strongest": 2, "kinetic_energy_and_motion": "Na 74%, O 20%"}, {"frequency_cm-1": 190, "symmetry": "A″", "area_percent_of_strongest": "<1", "kinetic_energy_and_motion": "Na 73%, O 17%"}, {"frequency_cm-1": 194, "symmetry": "A′", "area_percent_of_strongest": 4, "kinetic_energy_and_motion": "Na 68%, O 20%"}, {"frequency_cm-1": 211, "symmetry": "A″", "area_percent_of_strongest": "<1", "kinetic_energy_and_motion": "O 45%, Na 23%, Si 18%"}, {"frequency_cm-1": 213, "symmetry": "A′", "area_percent_of_strongest": 3, "kinetic_energy_and_motion": "Na 84%"}, {"frequency_cm-1": 224, "symmetry": "A″", "area_percent_of_strongest": 3, "kinetic_energy_and_motion": "Na 66%, O 19%"}, {"frequency_cm-1": 224, "symmetry": "A′", "area_percent_of_strongest": 4, "kinetic_energy_and_motion": "Na 72%"}, {"frequency_cm-1": 231, "symmetry": "A″", "area_percent_of_strongest": 4, "kinetic_energy_and_motion": "Na 58%, O 32%"}, {"frequency_cm-1": 245, "symmetry": "A′", "area_percent_of_strongest": 6, "kinetic_energy_and_motion": "O 49%, Na 40%"}, {"frequency_cm-1": 247, "symmetry": "A″", "area_percent_of_strongest": 3, "kinetic_energy_and_motion": "Na 70%, O 27%"}, {"frequency_cm-1": 254, "symmetry": "A′", "area_percent_of_strongest": 3, "kinetic_energy_and_motion": "O 50%, Na 39%"}, {"frequency_cm-1": 284, "symmetry": "A′", "area_percent_of_strongest": 1, "kinetic_energy_and_motion": "Na 58%, O 29%"}, {"frequency_cm-1": 290, "symmetry": "A″", "area_percent_of_strongest": "<1", "kinetic_energy_and_motion": "O 42%, Na 28%, Mg 20%"}, {"frequency_cm-1": 309, "symmetry": "A″", "area_percent_of_strongest": 1, "kinetic_energy_and_motion": "O 53%, Na 29%"}, {"frequency_cm-1": 332, "symmetry": "A′", "area_percent_of_strongest": 10, "kinetic_energy_and_motion": "O 76%, Mg 16%"}, {"frequency_cm-1": 351, "symmetry": "A′", "area_percent_of_strongest": 1, "kinetic_energy_and_motion": "O 66%, Mg 28%; bends SiO₄ groups"}, {"frequency_cm-1": 351, "symmetry": "A″", "area_percent_of_strongest": "<1", "kinetic_energy_and_motion": "O 50%, Mg 28%"}, {"frequency_cm-1": 384, "symmetry": "A′", "area_percent_of_strongest": 37, "kinetic_energy_and_motion": "O 89%; turns SiO₄ groups"}, {"frequency_cm-1": 388, "symmetry": "A″", "area_percent_of_strongest": 1, "kinetic_energy_and_motion": "O 85%; bends SiO₄ groups"}, {"frequency_cm-1": 394, "symmetry": "A′", "area_percent_of_strongest": 4, "kinetic_energy_and_motion": "Mg 52%, O 35%"}, {"frequency_cm-1": 403, "symmetry": "A″", "area_percent_of_strongest": 1, "kinetic_energy_and_motion": "Mg 47%, O 45%"}, {"frequency_cm-1": 424, "symmetry": "A′", "area_percent_of_strongest": 3, "kinetic_energy_and_motion": "Mg 44%, O 40%, Si 16%"}, {"frequency_cm-1": 447, "symmetry": "A″", "area_percent_of_strongest": "<1", "kinetic_energy_and_motion": "Mg 52%, O 45%; stretches Mg–O"}, {"frequency_cm-1": 474, "symmetry": "A′", "area_percent_of_strongest": 2, "kinetic_energy_and_motion": "O 88%; bends SiO₄ groups"}, {"frequency_cm-1": 486, "symmetry": "A″", "area_percent_of_strongest": 1, "kinetic_energy_and_motion": "O 70%, Si 18%; bends SiO₄ groups"}, {"frequency_cm-1": 547, "symmetry": "A″", "area_percent_of_strongest": "<1", "kinetic_energy_and_motion": "O 72%, Si 21%; bends SiO₄ groups"}, {"frequency_cm-1": 553, "symmetry": "A′", "area_percent_of_strongest": 4, "kinetic_energy_and_motion": "O 52%, Mg 27%, Si 21%; bends SiO₄ groups"}, {"frequency_cm-1": 557, "symmetry": "A″", "area_percent_of_strongest": "<1", "kinetic_energy_and_motion": "O 58%, Mg 24%, Si 18%; bends SiO₄ groups"}, {"frequency_cm-1": 563, "symmetry": "A′", "area_percent_of_strongest": 1, "kinetic_energy_and_motion": "O 63%, Si 22%; bends SiO₄ groups"}, {"frequency_cm-1": 582, "symmetry": "A′", "area_percent_of_strongest": "<1", "kinetic_energy_and_motion": "O 62%, Si 19%, Mg 19%; bends SiO₄ groups"}, {"frequency_cm-1": 607, "symmetry": "A″", "area_percent_of_strongest": "<1", "kinetic_energy_and_motion": "O 70%, Mg 16%; bends SiO₄ groups"}, {"frequency_cm-1": 850, "symmetry": "A′", "area_percent_of_strongest": 100, "kinetic_energy_and_motion": "O 98%; stretches Si–O symmetrically"}, {"frequency_cm-1": 861, "symmetry": "A″", "area_percent_of_strongest": "<1", "kinetic_energy_and_motion": "O 95%; stretches Si–O symmetrically"}, {"frequency_cm-1": 884, "symmetry": "A′", "area_percent_of_strongest": 12, "kinetic_energy_and_motion": "O 58%, Si 42%; stretches Si–O antisymmetrically"}, {"frequency_cm-1": 897, "symmetry": "A′", "area_percent_of_strongest": 11, "kinetic_energy_and_motion": "O 61%, Si 39%; stretches Si–O antisymmetrically"}, {"frequency_cm-1": 899, "symmetry": "A″", "area_percent_of_strongest": 7, "kinetic_energy_and_motion": "O 58%, Si 42%; stretches Si–O antisymmetrically"}, {"frequency_cm-1": 903, "symmetry": "A′", "area_percent_of_strongest": 9, "kinetic_energy_and_motion": "O 60%, Si 40%; stretches Si–O antisymmetrically"}, {"frequency_cm-1": 916, "symmetry": "A″", "area_percent_of_strongest": 1, "kinetic_energy_and_motion": "O 59%, Si 41%; stretches Si–O antisymmetrically"}, {"frequency_cm-1": 952, "symmetry": "A″", "area_percent_of_strongest": 5, "kinetic_energy_and_motion": "O 59%, Si 41%; stretches Si–O antisymmetrically"}], "optical_modes_by_where_symmetry_allows_them": {"Raman and infrared": "22A′ + 23A″"}, "mean_electronic_permittivity": 2.41}, "ground_state": {"method": "r²SCAN", "program": "dft", "energy_above_hull_meV_per_atom": 0, "magnetic_order": "none"}, "notes_on_the_results": {"notes": ["In the vibration at 850 cm⁻¹, with the largest move of an atom taken as 0.1 Å, the first-order changes of length include +0.06 to +0.11 Å for Si–O (1.64 Å long), −0.07 to −0.05 Å for Mg–O (1.93 to 1.96 Å long, and changing most at 1.95) and −0.04 to −0.01 Å for Na–O (2.25 to 2.37 Å long, and changing most at 2.37).", "For the three strongest lines, the sites with at least 15% of the kinetic energy are: O3 (34%), O4 (31%), O2 (17%) and O1 (16%) in the A′ line at 850 cm⁻¹; O3 (29%), O1 (27%), O4 (17%) and O2 (16%) in the A′ line at 384 cm⁻¹; Si (42%), O4 (34%) and O3 (18%) in the A′ line at 884 cm⁻¹. An element's sites are numbered in the structure's order.", "Polar modes are given at their transverse frequencies, with only the Raman area that is scattered within about 15 cm⁻¹ of those. Their longitudinal and oblique waves scatter at other frequencies, up to 996 cm⁻¹, and are left out of the lines, the total and the shares.", "A separate calculation of its harmonic spectrum, by frozen waves, found no imaginary mode at its own wavevectors."]}, "run_times": {"this_property": ["r²SCAN DFPT Γ-point phonons, permittivity and Born charges with their ground state (16 atoms, 54 k-points, further k-points of its own for the field's response): 68 s on 4 vCPUs (AMD EPYC 9R45).", "r²SCAN DFPT Raman tensors and χ⁽²⁾ with their ground state (16 atoms, 3×3×3 k-mesh, 60-point k-mesh for the density and further k-points of its own for the field's response): 49 s on 16 vCPUs (AMD EPYC).", "Together these used 18 vCPU-minutes."]}}